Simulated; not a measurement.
{"formula": "Sc5HfIn4", "space_group": "P4/mmm", "property": "relaxed structure and formation energy", "method": {"name": "r²SCAN", "program": "dft", "known_error": "On alloys and other crystals with few anions or none in our tests, it missed measured formation enthalpies by 0.05 eV per atom and volumes by 1.5% on average. Its competing phases and elements may have used any of our builds. Put on one zero, their energies agreed within 0.13 meV per atom in nine of ten, but about one magnetic run in fifty ended in another state."}, "notes": ["A learned potential took the relaxation's first steps, and DFT finished it. No distortion of lower symmetry was looked for, except any that an order of spins or orbitals brings, so the crystal may be unstable against one.", "The values with spin–orbit coupling rest on a further run, with no atom moved and the spins started along c. All the others leave it out.", "The hull is built from a list of measured and predicted phases of these elements, in the same method. Most of those were relaxed by a learned potential and then loosely by DFT, which in a few left the potential's cell as it was.", "In our tests the cohesive energies of 22 transition metals missed by 0.4 eV per atom on average, and a compound carries its elements' errors in proportion.", "The states at the Fermi level are averaged over about 0.1 eV.", "A label such as Sc1 counts that element's sites, in the structure's order.", "The formation energy is relative to hcp Sc (ferromagnetic in r²SCAN, unlike the real metal; the moments lower that metal by about 40 meV per Sc atom), hcp Hf and tetragonal In.", "Our list of phases has no other structure of this formula, so none was compared.", "r²SCAN can give a metal moments that are too large, or that the real one lacks, and can choose the wrong order."], "caution": "Some of these results are doubtful; see the notes after them.", "values": {"formation_energy_eV_per_atom": -0.438, "energy_above_hull_meV_per_atom": 39, "cohesive_energy_eV_per_atom": 4.05, "band_gap_eV": 0.0, "states_at_fermi_level_per_eV_per_atom": 0.57, "unenhanced_sommerfeld_coefficient_mJ_per_K2_per_mol_of_atoms": 1.34, "density_g_per_cm3": 6.37, "volume_Å3_per_atom": 22.48, "magnetic_order": "antiferromagnetic", "kind_of_order_is_decided_in_this_method": false, "net_moment_μB_per_formula_unit": 0.0, "formation_energy_with_spin_orbit_eV_per_atom": -0.442, "band_gap_with_spin_orbit_eV": 0.0, "states_at_fermi_level_with_spin_orbit_per_eV_per_atom": 0.57, "dimensions_of_bonding": 3, "is_polar": false, "nearest_neighbours_Å": {"Sc–In": 3.12, "Hf–Hf": 3.18, "Sc–Sc": 3.18}, "neighbours": {"Sc1": "8 In at 3.15 Å and 4 Sc at 3.18 Å [cuboctahedron]", "Sc2": "8 In (4 at 3.12 and 4 at 3.16 Å) and 4 Sc at 3.18 Å [cuboctahedron]", "Sc3": "4 Sc at 3.18 Å, 4 In at 3.19 Å and 4 Hf at 3.19 Å [cuboctahedron]", "Hf": "4 Hf at 3.18 Å and 8 Sc at 3.19 Å [cuboctahedron]", "In1": "8 Sc (4 at 3.15 and 4 at 3.16 Å) and 4 In at 3.18 Å [cuboctahedron]", "In2": "8 Sc (4 at 3.12 and 4 at 3.19 Å) and 4 In at 3.18 Å [cuboctahedron]"}, "lowest_mixture_of_other_formulas": [{"formula": "ScIn", "space_group": "P4/mmm", "share_of_atoms": 0.6, "formation_energy_eV_per_atom": -0.556, "structure_is_from": "the Materials Project"}, {"formula": "Sc2In", "space_group": "P6_3/mmc", "share_of_atoms": 0.3, "formation_energy_eV_per_atom": -0.477, "structure_is_from": "the Materials Project"}, {"formula": "Hf", "share_of_atoms": 0.1}], "energy_above_that_mixture_meV_per_atom": 39}, "structure": {"cell": {"a": 3.18, "c": 22.225}, "sites": [["Sc", "1a", 0, 0, 0], ["Sc", "2g", 0, 0, 0.1989], ["Sc", "2g", 0, 0, 0.398], ["Hf", "1d", 0.5, 0.5, 0.5], ["In", "2h", 0.5, 0.5, 0.0989], ["In", "2h", 0.5, 0.5, 0.2961]], "relaxed_in": "r²SCAN", "before_relaxation": {"source": "a calculated one from the Alexandria database", "space_group": "P4/mmm", "cell": {"a": 3.187, "c": 22.27}, "sites": [["Sc", "1a", 0, 0, 0], ["Sc", "2g", 0, 0, 0.1998], ["Sc", "2g", 0, 0, 0.3998], ["Hf", "1d", 0.5, 0.5, 0.5], ["In", "2h", 0.5, 0.5, 0.0994], ["In", "2h", 0.5, 0.5, 0.2975]]}}, "notes_on_the_results": {"notes": ["The magnetic order is undecided, since the lowest states are too close to rank with confidence."]}, "run_times": {"relaxation_and_ground_state": ["The learned potential PET-MAD, first guess at the structure, which DFT may not use (10 atoms): 16 s on 4 vCPUs (AMD EPYC).", "r²SCAN single point, 9 runs (10 atoms): from 12 s (196 k-points, light settings) to 45 s (196 k-points, spin-polarised, light settings) on 4 vCPUs (AMD EPYC), summing to 3.5 min.", "r²SCAN single point, 10 runs (spin-polarised): from 13 s (10 atoms, 484 k-points) to 77 s (40 atoms, 64 k-points, light settings) on 16 vCPUs (AMD EPYC), summing to 4.4 min.", "r²SCAN relaxation (10 atoms, 162 k-points, spin-polarised, 7 steps): 23 s on 16 vCPUs (AMD EPYC).", "r²SCAN single point, 4 runs (20 atoms, spin-polarised, light settings): from 26 s (98 k-points) to 35 s (121 k-points) on 16 vCPUs (AMD EPYC), summing to 2.0 min.", "r²SCAN single point with band energies (20 atoms, 242 k-points, bands at 86 k-points, spin-polarised): 72 s on 16 vCPUs (AMD EPYC).", "r²SCAN single point with density of states (20 atoms, 81 k-points, 648-point k-mesh for the density of states, spin-polarised): 43 s on 16 vCPUs (AMD EPYC).", "r²SCAN+SOC single point with density of states (20 atoms, 81 k-points, 648-point k-mesh for the density of states): 2.5 min on 16 vCPUs (AMD EPYC).", "Together these used 3.2 vCPU-hours."]}}